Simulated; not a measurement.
{"formula": "Na2Rh2GeSe6", "space_group": "C2/m", "property": "orbital make-up of the electronic states", "method": {"name": "r²SCAN, with Löwdin's projections of the states", "program": "our DFT code", "known_error": "In our tests on 61 crystals, our DFT code and VASP agreed within 0.05 eV on a centre and 1 point on a share nine times in ten, but another choice of orbitals often changes a share by 10 to 60% of itself, and typically moves a centre by 0.1 eV, or by 0.3 for an early metal's d and 0.7 for a metal's p."}, "notes": ["Our DFT code projects the states on free atoms' orbitals, made orthogonal by Löwdin's method, and our own script averages over energy, so counts and shares are approximate.", "A shell's centre is the mean energy of the middle 80% of its filled states, over all its element's atoms, and its marks are the means around their 10% and 90% points. Its count includes its share of the bonds, so a formally empty shell has one too.", "Energies are from the valence-band top, and states are counted down to −12 eV, or −17 for Ge 4s, Ge 4p and Se 4p. A shell may have gaps between its marks, so its centre is a mean and needn't be a level. Weight in a distant band can pull a mark far out, and the centre too.", "The shares of the highest filled and the lowest empty state are means over any states that are degenerate with them. Those within 0.3 eV can differ, since a flatter band nearby can outweigh that state.", "The rest of the states lies in shells that aren't named, such as most elements' outer s, or in no orbital, as between the atoms. Most metals' empty p shells aren't projected on, so their neighbours' counts and shares take in part of that weight.", "These states are calculated without spin–orbit coupling, which would split Se 4p.", "The remaining notes are on the crystal's structure and ground state.", "The gap in r²SCAN is typically 20 to 30% too narrow, by our tests."], "values": {"filled_shells": {"Rh 4d": {"electrons_per_atom": 7.9, "centre_eV": -2.16, "lower_mark_eV": -4.3, "upper_mark_eV": -0.5}, "Ge 4s": {"electrons_per_atom": 1.4, "centre_eV": -8.38, "lower_mark_eV": -14.0, "upper_mark_eV": -3.5}, "Ge 4p": {"electrons_per_atom": 2.2, "centre_eV": null, "lower_mark_eV": null, "upper_mark_eV": -1.1}, "Se 4p": {"electrons_per_atom": 4.5, "centre_eV": -2.61, "lower_mark_eV": -4.9, "upper_mark_eV": -0.4}}, "shares_within_0.3_eV_of_the_valence_band_top_percent": {"Se 4p": 68, "Rh 4d": 28, "Ge 4p": 2, "the rest": 2}, "shares_within_0.3_eV_of_the_conduction_band_bottom_percent": {"Se 4p": 49, "Rh 4d": 25, "Ge 4s": 14, "Ge 4p": 1, "the rest": 11}, "shares_of_the_highest_filled_state_percent": {"Se 4p": 72, "Rh 4d": 26, "the rest": 2}, "shares_of_the_lowest_empty_state_percent": {"Se 4p": 37, "Rh 4d": 33, "Ge 4s": 8, "Ge 4p": 3, "the rest": 19}}, "structure": {"cell": {"a": 6.408, "b": 11.186, "c": 7.21, "beta": 107.19}, "sites": [["Na", "4g", 0, 0.1645, 0], ["Rh", "4h", 0, 0.3325, 0.5], ["Ge", "2c", 0, 0, 0.5], ["Se", "4i", 0.2754, 0, 0.307], ["Se", "8j", 0.2349, 0.1717, 0.6933]], "relaxed_in": "r²SCAN", "starting_structure": "a calculated one from the Alexandria database"}, "ground_state": {"method": "r²SCAN", "program": "our DFT code", "energy_above_hull_meV_per_atom": 7, "magnetic_order": "none"}, "notes_on_the_results": {"notes": ["Part of Ge 4p lies far down, among the s bands, which pull its lower mark down to −13.0 eV, and can pull its centre too, which comes out at −5.45 eV, so neither is given as a value."]}, "run_times": {"this_property": ["Our DFT code, r²SCAN single point with density of states (11 atoms, 100 k-points, 968-point k-mesh for the density of states): 23 s on 16 vCPUs (AMD EPYC)."]}}